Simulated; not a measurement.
{"formula": "Sc2AuAl2", "space_group": "P4/mbm", "property": "electric field gradients and quadrupole couplings", "method": {"name": "r²SCAN", "program": "dft", "known_error": "These runs use's own PAW data, which differ from the ground state's."}, "notes": ["The gradients are for atoms at rest. Vzz is the tensor's principal value of largest size. A coupling is the size of eQVzz/h, for the isotope's tabulated quadrupole moment Q (Stone, IAEA, INDC(NDS)-0833, 2021).", "Spin–orbit coupling is left out, which can move the gradients at and beside Au. In our tests it moved some heavy elements' by next to nothing, and Bi's in Bi₂Se₃ by over half."], "caution": "Some of these results are doubtful; see the notes after them.", "values": {"sites": {"Sc": {"Vzz_1e21_V_per_m2": -3.13, "asymmetry": 0.18, "isotope": "45Sc", "quadrupole_coupling_size_MHz": 16.7, "highest_NQR_line_MHz": 3.56}, "Au": {"Vzz_1e21_V_per_m2": 7.09, "asymmetry": 0.0, "Vzz_axis": "along c", "isotope": "197Au", "quadrupole_coupling_size_MHz": 93.8, "highest_NQR_line_MHz": 46.9}, "Al": {"Vzz_1e21_V_per_m2": -1.57, "asymmetry": 0.05, "isotope": "27Al", "quadrupole_coupling_size_MHz": 5.58, "highest_NQR_line_MHz": 1.67}}}, "structure": {"cell": {"a": 6.628, "c": 4.364}, "sites": [["Sc", "4g", 0.1666, 0.6666, 0], ["Au", "2b", 0, 0, 0.5], ["Al", "4h", 0.3629, 0.8629, 0.5]], "relaxed_in": "r²SCAN", "starting_structure": "a calculated one from the Alexandria database"}, "ground_state": {"method": "r²SCAN", "program": "dft", "energy_above_hull_meV_per_atom": 57, "magnetic_order": "none"}, "notes_on_the_results": {"notes": ["By Löwdin's projections in the DFT code, Au's d orbitals hold 9.54 electrons, and dxy + dx²−y² − (dxz + dyz)/2 − dz² is −0.12, with z along the axis of Vzz. These counts move charge from anions to cations, so they compare only between sites with like neighbours, and to about 0.03 electron. A positive imbalance makes Vzz more positive, but uneven p orbitals, which aren't counted, often outweigh it.", "The gradient at Au is less sure than the known error says. Those of linear gold(I) were 11 to 38% too small, and those of square-planar gold(III) up to 1.9 mm/s off, most of all where the measured one is near zero.", "At Sc and Al, a coarser mesh of k-points may change the gradient by up to a quarter, or by 0.04 × 10²¹ V/m² where it is small."]}, "run_times": {"this_property": ["r²SCAN single point with electric field gradients (10 atoms, 2,106 k-points): 45 s on 4 vCPUs (Intel Xeon).", "r²SCAN single point with electric field gradients on a coarser k-mesh as a check (10 atoms, 980 k-points): 18 s on 4 vCPUs (Intel Xeon).", "r²SCAN single point (10 atoms, 448 k-points): 9 s on 4 vCPUs (AMD EPYC).", "Together these used 4.8 vCPU-minutes."]}}